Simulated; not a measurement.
{"material": "amorphous SiO₂/largely crystalline HfO₂ with an oxide layer of 75% Ag and 25% C", "family": "dipole layers between amorphous silica and largely crystalline hafnia", "design": {"dopant": "C", "codopant": "Ag", "share": 75}, "added_cations_1e14_per_cm2": {"Ag": 5.44, "C": 1.81}, "method": "Learned potentials made this structure. NEP89 quenched the two films, and PET-MAD relaxed them, and then, with every mass set to 25 u, melted the middle of the stack at 5000 K, held it at 3200 K for 4.5 ps, cooled it to 1400 K in 9 ps and then to 100 K, and relaxed it. r²SCAN at 500 eV (PAW, Γ point, dipole correction) then relaxed it for up to 12 steps, towards 0.12 eV/Å. Atoms tagged 0 stayed where the potentials put them, and those tagged 2 moved as one body. The undoped stacks' and crystalline oxides' values were calculated beforehand in the DFT code, with the same PAW files. A threshold shift is the vacuum step of a blank, which is the same stack with a layer of HfO₂, less this stack's. In trials with C alone, no chain of bonds joined the silica to the hafnia in 12 of 16 cells. The shift of such a cell is that of two separate faces with the oxide between them, and not of a bonded gate stack. About half of the carbon was free CO₂.", "check_against_measurements": "This method missed its check: for six elements, differences between mean shifts were 0.32 V off, where 0.25 was allowed and predicting no change gives 0.44. That supports a large change's direction, and not its size. The other quantities are unchecked. No measured shift was compared for Ag. No measured shift was compared for C.", "limits": "There is no silicon channel, gate metal or fixed charge, and the layer was put at the interface by hand. The potentials have no explicit long-range electrostatics. PET-MAD's energies favour large dipoles more than r²SCAN's do, so it probably exaggerates differences between layers. The slab's free faces can set its gap. The melt's height is fixed by an assumed volume for each oxide, which the added thickness mostly repeats.", "note": "This is one small glass. Its step scatters from glass to glass by 0.6 to 1.2 V, depending on the layer, so only the mean of many is a prediction. A state's shares are as the DFT code divides it among the atoms, and another division would give other shares.", "zero_of_the_shifts": "The blank only adds HfO₂ to HfO₂, which should shift nothing, yet its vacuum step lies 0.26 ± 0.05 V from that of the stack with no layer, for an unknown cause. So the zero of these shifts is unsure by about that much, and those from the blank were mostly more negative than the measured ones.", "threshold_shift_of_all_cells_V": {"mean": -0.906, "standard_error": 0.093, "cells": 125, "mean_from_the_stack_with_no_layer": -0.631}, "r2SCAN": {"vacuum_step_hafnia_less_silica_eV": -0.679, "slab_gap_eV": 2.168, "highest_filled_state_shares": {"O": 0.39, "Si": 0.0, "Hf": 0.03, "Ag": 0.57, "C": 0.0}, "lowest_empty_state_shares": {"O": 0.47, "Si": 0.06, "Hf": 0.03, "Ag": 0.42, "C": 0.01}, "threshold_shift_V": -0.966, "largest_force_left_eV_per_angstrom": 0.85, "dopants": {"Ag": {"effective_coordination_number": 3.07, "oxygen_bond_angstrom": 2.288, "share_of_its_oxygens_on_Si": 0.29, "share_of_its_oxygens_on_Hf": 0.64}, "C": {"effective_coordination_number": 2.47, "oxygen_bond_angstrom": 1.228, "share_of_its_oxygens_on_Si": 0.0, "share_of_its_oxygens_on_Hf": 0.6}}, "Si_O_Si_bridges": 47, "oxygens_on_one_Si": 2, "O_O_bonds": 0}, "structure_from_the_learned_potentials": {"cell_angstrom": [10.5, 10.5, 29.0], "elements": "O Si Si O O Si Si O O Si O O Si O O O O O Si O O O O O O O O O Si O O Si O O O Si Si O O O Si O O O Si O O Si O O Si Si Si O Si O O O O Si O O Si Si Si O Si Si O O O O O O Hf O Hf Hf O O O O Hf Hf O Hf O O O O O O Hf Hf O O Hf Hf O O Hf O O Hf Hf O O O O Hf Hf O O Hf O O Hf O O O O O Hf O O Hf O Hf O Hf O O O O Hf O O O Hf O O O O Hf O O Ag Ag C Ag C Ag O O O O Ag O Ag", "tags": "011101000001011010001111010101010000000011110111101000111001010111011001112211222121221112221211221122122221111211211122121212111222221211221121111111111111111", "positions_angstrom": [[0.079, 10.281, 7.662], [7.469, 2.825, 11.55], [6.934, 5.588, 10.726], [1.179, 3.577, 9.808], [1.404, 2.57, 7.458], [6.444, 3.235, 9.023], [5.028, 10.358, 7.026], [2.867, 2.865, 5.348], [10.083, 4.404, 7.682], [9.795, 4.608, 6.07], [2.537, 8.238, 8.43], [7.563, 2.534, 9.959], [1.362, 2.436, 5.837], [8.783, 8.475, 11.825], [4.419, 0.418, 10.96], [9.0, 10.304, 5.503], [7.742, 6.878, 10.189], [5.268, 10.115, 8.605], [1.043, 3.939, 8.258], [8.203, 4.44, 5.719], [8.613, 9.164, 9.163], [5.625, 6.203, 11.483], [0.726, 2.187, 11.922], [0.632, 9.075, 10.039], [4.459, 1.349, 6.723], [9.599, 8.549, 14.294], [0.972, 0.906, 5.446], [4.362, 8.275, 10.351], [0.024, 10.211, 6.024], [1.394, 4.796, 12.085], [4.045, 9.175, 6.493], [4.629, 2.082, 11.014], [6.815, 3.069, 7.502], [0.403, 8.743, 5.503], [2.076, 5.134, 7.863], [9.358, 0.05, 8.714], [3.682, 5.298, 8.085], [0.218, 3.483, 5.31], [10.279, 6.094, 5.62], [7.656, 1.917, 5.383], [4.252, 6.72, 10.801], [0.686, 7.517, 12.526], [7.65, 4.464, 11.694], [3.222, 2.806, 11.443], [0.621, 7.326, 6.243], [3.88, 5.622, 9.67], [5.913, 2.429, 11.984], [5.182, 9.662, 10.143], [6.626, 9.354, 10.771], [2.228, 7.192, 6.033], [10.069, 8.725, 12.772], [4.264, 2.882, 6.194], [7.805, 0.562, 6.248], [8.265, 0.832, 7.793], [9.988, 1.157, 11.641], [5.041, 2.55, 9.522], [6.45, 4.813, 9.386], [6.435, 10.212, 6.244], [4.238, 3.925, 7.451], [1.498, 6.4, 11.685], [4.31, 6.599, 7.332], [1.2, 6.551, 10.109], [3.308, 7.849, 7.042], [1.658, 3.365, 11.325], [1.086, 7.878, 9.113], [9.763, 0.912, 10.048], [7.058, 3.302, 5.931], [7.969, 8.469, 10.454], [3.11, 6.678, 11.971], [5.545, 3.432, 5.314], [0.199, 7.421, 7.828], [8.627, 1.911, 12.23], [9.778, 7.269, 20.007], [4.947, 3.936, 16.32], [4.245, 3.78, 22.164], [0.363, 3.783, 23.639], [5.83, 9.091, 19.528], [3.268, 7.443, 18.331], [5.66, 5.535, 21.682], [3.13, 5.53, 21.876], [2.805, 0.279, 23.687], [1.369, 5.88, 15.327], [6.908, 2.029, 23.265], [0.586, 5.524, 19.521], [8.382, 5.53, 21.877], [6.909, 9.028, 23.265], [7.311, 2.149, 18.37], [1.794, 7.217, 19.73], [7.085, 4.778, 18.497], [8.054, 7.278, 23.689], [5.614, 3.783, 23.637], [5.658, 2.033, 21.679], [3.656, 3.842, 17.805], [1.66, 9.027, 23.266], [7.509, 6.797, 16.73], [9.758, 3.798, 20.01], [1.659, 5.529, 23.267], [4.246, 7.28, 22.166], [8.224, 3.958, 16.136], [9.747, 5.568, 18.036], [1.659, 2.029, 23.265], [0.363, 0.283, 23.638], [4.253, 1.988, 18.07], [9.496, 3.78, 22.165], [9.495, 7.281, 22.165], [0.363, 7.284, 23.641], [0.408, 2.034, 21.681], [8.15, 0.57, 16.096], [1.687, 0.346, 19.494], [8.453, 7.48, 18.293], [5.76, 5.681, 19.63], [3.132, 9.029, 21.877], [1.793, 3.733, 19.169], [6.566, 5.09, 16.194], [8.055, 0.278, 23.687], [9.918, 1.949, 18.031], [8.434, 0.35, 18.521], [4.741, 3.806, 19.902], [2.804, 7.277, 23.689], [3.131, 2.031, 21.876], [9.745, 9.12, 18.075], [8.381, 9.03, 21.877], [0.693, 2.033, 19.596], [2.805, 3.779, 23.69], [4.53, 5.79, 18.021], [9.495, 0.281, 22.164], [4.523, 0.218, 20.079], [5.621, 1.844, 19.561], [6.998, 0.286, 19.939], [4.244, 0.28, 22.164], [5.613, 0.284, 23.638], [0.41, 5.534, 21.682], [8.381, 2.031, 21.875], [5.612, 7.283, 23.64], [0.694, 9.056, 19.486], [0.41, 9.033, 21.681], [9.727, 0.286, 20.074], [1.852, 8.773, 17.685], [6.91, 5.529, 23.266], [5.66, 9.033, 21.682], [4.462, 7.343, 20.069], [7.009, 7.297, 19.696], [8.055, 3.779, 23.689], [8.716, 3.668, 18.075], [7.294, 9.223, 18.056], [6.16, 0.385, 14.925], [2.239, 10.26, 10.707], [7.848, 7.242, 14.262], [1.814, 5.239, 16.31], [4.236, 5.669, 13.868], [7.145, 0.47, 15.51], [9.69, 5.402, 15.252], [2.005, 5.845, 17.485], [4.601, 8.841, 17.962], [2.16, 4.009, 16.275], [10.435, 10.319, 12.468], [3.127, 0.175, 17.649], [6.301, 5.786, 14.404], [0.492, 8.516, 15.963]]}, "structure_after_r2SCAN": {"cell_angstrom": [10.5, 10.5, 29.0], "elements": "O Si Si O O Si Si O O Si O O Si O O O O O Si O O O O O O O O O Si O O Si O O O Si Si O O O Si O O O Si O O Si O O Si Si Si O Si O O O O Si O O Si Si Si O Si Si O O O O O O Hf O Hf Hf O O O O Hf Hf O Hf O O O O O O Hf Hf O O Hf Hf O O Hf O O Hf Hf O O O O Hf Hf O O Hf O O Hf O O O O O Hf O O Hf O Hf O Hf O O O O Hf O O O Hf O O O O Hf O O Ag Ag C Ag C Ag O O O O Ag O Ag", "tags": "011101000001011010001111010101010000000011110111101000111001010111011001112211222121221112221211221122122221111211211122121212111222221211221121111111111111111", "positions_angstrom": [[0.079, 10.281, 7.662], [7.478, 2.82, 11.556], [6.944, 5.594, 10.753], [1.186, 3.582, 9.802], [1.404, 2.57, 7.458], [6.466, 3.256, 9.03], [5.028, 10.358, 7.026], [2.867, 2.865, 5.348], [10.083, 4.404, 7.682], [9.795, 4.608, 6.07], [2.537, 8.238, 8.43], [7.581, 2.543, 9.96], [1.362, 2.436, 5.837], [8.787, 8.552, 11.88], [4.427, 0.425, 10.945], [9.0, 10.304, 5.503], [7.767, 6.898, 10.268], [5.268, 10.115, 8.605], [1.043, 3.939, 8.258], [8.203, 4.44, 5.719], [8.623, 9.167, 9.187], [5.623, 6.172, 11.497], [0.721, 2.235, 11.913], [0.642, 9.093, 10.023], [4.459, 1.349, 6.723], [9.684, 8.704, 14.318], [0.972, 0.906, 5.446], [4.428, 8.256, 10.314], [0.024, 10.211, 6.024], [1.421, 4.827, 12.062], [4.045, 9.175, 6.493], [4.639, 2.092, 11.009], [6.815, 3.069, 7.502], [0.403, 8.743, 5.503], [2.076, 5.134, 7.863], [9.358, 0.05, 8.714], [3.682, 5.298, 8.085], [0.218, 3.483, 5.31], [10.279, 6.094, 5.62], [7.656, 1.917, 5.383], [4.267, 6.714, 10.812], [0.666, 7.53, 12.519], [7.656, 4.458, 11.71], [3.227, 2.804, 11.418], [0.621, 7.326, 6.243], [3.886, 5.617, 9.668], [5.925, 2.415, 11.979], [5.202, 9.665, 10.146], [6.647, 9.396, 10.788], [2.228, 7.192, 6.033], [10.115, 8.782, 12.778], [4.264, 2.882, 6.194], [7.805, 0.562, 6.248], [8.265, 0.832, 7.793], [10.013, 1.186, 11.622], [5.06, 2.574, 9.522], [6.503, 4.836, 9.383], [6.435, 10.212, 6.244], [4.238, 3.925, 7.451], [1.505, 6.427, 11.674], [4.31, 6.599, 7.332], [1.166, 6.56, 10.101], [3.308, 7.849, 7.042], [1.674, 3.393, 11.323], [1.085, 7.88, 9.112], [9.785, 0.932, 10.028], [7.058, 3.302, 5.931], [7.984, 8.494, 10.499], [3.09, 6.771, 11.923], [5.545, 3.432, 5.314], [0.199, 7.421, 7.828], [8.634, 1.892, 12.221], [9.833, 7.77, 19.978], [4.958, 4.333, 16.346], [4.305, 4.294, 22.143], [0.423, 4.297, 23.618], [5.873, 9.617, 19.494], [3.351, 7.921, 18.264], [5.72, 6.049, 21.66], [3.191, 6.044, 21.855], [2.865, 0.793, 23.666], [1.639, 6.224, 15.205], [6.968, 2.543, 23.244], [0.634, 6.004, 19.518], [8.442, 6.044, 21.855], [6.969, 9.542, 23.244], [7.365, 2.672, 18.329], [1.857, 7.697, 19.657], [7.202, 5.326, 18.53], [8.114, 7.792, 23.667], [5.674, 4.297, 23.615], [5.718, 2.547, 21.658], [3.716, 4.323, 17.842], [1.72, 9.542, 23.245], [7.663, 7.327, 16.679], [9.802, 4.313, 19.978], [1.719, 6.043, 23.246], [4.306, 7.794, 22.144], [8.143, 4.589, 16.103], [9.879, 6.06, 17.962], [1.719, 2.543, 23.243], [0.424, 0.797, 23.617], [4.278, 2.48, 18.114], [9.556, 4.294, 22.143], [9.556, 7.796, 22.144], [0.423, 7.798, 23.62], [0.469, 2.548, 21.66], [8.422, 0.969, 16.006], [1.724, 0.851, 19.46], [8.514, 8.02, 18.288], [5.846, 6.211, 19.622], [3.192, 9.543, 21.855], [1.847, 4.253, 19.209], [6.436, 5.675, 16.278], [8.115, 0.793, 23.666], [9.972, 2.474, 17.985], [8.493, 0.889, 18.502], [4.804, 4.343, 19.864], [2.864, 7.791, 23.668], [3.191, 2.546, 21.854], [9.813, 9.644, 18.066], [8.441, 9.544, 21.855], [0.728, 2.543, 19.569], [2.865, 4.293, 23.669], [4.741, 6.326, 17.904], [9.555, 0.795, 22.142], [4.586, 0.726, 20.059], [5.688, 2.355, 19.546], [7.055, 0.803, 19.908], [4.304, 0.795, 22.142], [5.673, 0.798, 23.616], [0.47, 6.048, 21.661], [8.441, 2.545, 21.854], [5.673, 7.797, 23.619], [0.771, 9.561, 19.457], [0.47, 9.547, 21.659], [9.772, 0.822, 20.052], [1.916, 9.246, 17.643], [6.97, 6.043, 23.245], [5.72, 9.547, 21.66], [4.502, 7.832, 20.028], [7.06, 7.842, 19.674], [8.115, 4.293, 23.668], [8.761, 4.195, 17.946], [7.352, 9.756, 18.021], [6.688, 0.212, 14.637], [2.262, 10.262, 10.666], [7.542, 7.837, 14.228], [1.961, 5.601, 16.26], [3.79, 6.444, 14.456], [7.546, 0.584, 15.326], [9.695, 6.396, 15.445], [2.202, 6.275, 17.386], [4.659, 9.333, 17.926], [2.129, 4.341, 16.345], [10.507, 10.353, 12.423], [3.177, 0.7, 17.512], [5.9, 6.501, 14.596], [0.588, 8.964, 15.952]]}, "run_times": ["melt and quench of 2 cells with the learned potential PET-MAD, 64 runs (159 atoms): 2,135 to 7,452 s each on 4 vCPUs (AMD EPYC, Intel Xeon).", "r²SCAN relaxation, 126 runs (159 atoms): 114 to 886 s each on 16 vCPUs (AMD EPYC, Intel Xeon).", "HSE06 single point, 4 runs (159 atoms): 567 to 666 s each on 16 vCPUs (AMD EPYC, Intel Xeon)."]}